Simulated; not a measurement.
{"formula": "KAg2RuBr8", "space_group": "P-1", "property": "Bader charges", "method": {"name": "r²SCAN+rVV10, with Bader's analysis of the density", "program": "our DFT code", "known_error": "In our tests on over 100 crystals, our DFT code's and VASP's mean charges of an element differed by 0.01 e in the median, and by about 0.3 e at most, in perchlorates, where our DFT code's match a calculation with all the electrons."}, "notes": ["Sites are numbered by element in the order of the structure's list, and are given only where an element's atoms differ by 0.05 e or more.", "A Bader charge is not an oxidation state: in a salt it's usually smaller, and in an alloy it also counts how the atoms share the space.", "Our own script averages the atoms' charges, and gives any maximum of the density on a bond between two like atoms of a non-metal or metalloid to those atoms.", "Electrons between the atoms, as in an electride, count as an atom's unless the density has a maximum there.", "The remaining notes are on the crystal's structure and ground state.", "Without a U, r²SCAN+rVV10 can turn an insulating oxide or halide with moments into a metal.", "r²SCAN+rVV10 can give a metal moments that are too large, or that the real one lacks, and can choose the wrong order."], "caution": "The crystal's structure or ground state is in some doubt; see the notes after the results.", "structure": {"cell": {"a": 6.251, "b": 6.653, "c": 8.679, "alpha": 90.62, "beta": 94.18, "gamma": 110.88}, "sites": [["K", "1a", 0, 0, 0], ["Ag", "2i", -0.0015, 0.5261, 0.2367], ["Ru", "1b", 0, 0, 0.5], ["Br", "2i", 0.2384, 0.2492, 0.3173], ["Br", "2i", 0.2346, 0.7676, 0.4825], ["Br", "2i", 0.2682, 0.2249, 0.7146], ["Br", "2i", 0.2938, 0.6939, -0.0129]], "relaxed_in": "r²SCAN+rVV10", "starting_structure": "a calculated one from the Alexandria database"}, "values": {"mean_charges_e": {"K": 0.84, "Ag": 0.58, "Ru": 1.05, "Br": -0.38}, "charges_of_unlike_sites_e": {"Br1": -0.36, "Br2": -0.31, "Br3": -0.35, "Br4": -0.5}, "mean_basin_volumes_Å3": {"K": 20.4, "Ag": 19.8, "Ru": 14.1, "Br": 32.7}}, "ground_state": {"method": "r²SCAN+rVV10", "program": "our DFT code", "energy_above_hull_meV_per_atom": 41, "magnetic_order": "antiferromagnetic"}, "notes_on_the_results": {"notes": ["The remaining notes are on the crystal's structure and ground state.", "The ground state leaves out spin–orbit coupling, which is strong on Ru, and can change or remove the moments, and with them the order and any gap."]}, "run_times": {"this_property": ["Our DFT code, r²SCAN+rVV10 single point with Bader charges (24 atoms, 160 k-points, spin-polarised): 3.6 min on 16 vCPUs (Intel Xeon)."]}}